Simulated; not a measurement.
{"formula": "Sr5CaSe6", "space_group": "C2/m", "property": "infrared spectrum", "method": {"name": "r²SCAN+rVV10, from the harmonic vibrations at Γ and the Born charges, with the response to a field in r²SCAN", "program": "dft", "known_error": "In our tests of r²SCAN on 200 measured infrared and Raman lines of 41 crystals, half of the frequencies were within 1.6% and nine in ten within 7%, soft ones worst, but no intensity was compared with a measurement."}, "notes": ["By symmetry, the optical modes are 7Ag + 8Bg, seen in Raman spectra alone; and 7Au + 11Bu, seen in infrared spectra alone.", "Only a few kinds of bond are examined in naming a mode's motion, so it may also stretch others.", "The lines are at their harmonic, transverse frequencies. Stability away from Γ wasn't calculated. Intensities are areas, averaged over directions and for a mole of the formula as it's written. A relative one has the largest as 100, and is null where symmetry forbids the line. Brackets give the direction of the field that is absorbed. Only the main shares of the kinetic energy are given.", "The remaining notes are on the crystal's structure and ground state.", "The gap in r²SCAN+rVV10 is typically 20 to 30% too narrow, by our tests."], "caution": "Some of these results are doubtful; see the notes after them.", "values": {"infrared_active_lines": 18, "strongest_line_cm-1": 145, "its_intensity_km_per_mol": 535, "total_intensity_km_per_mol": 2542, "highest_polar_longitudinal_frequency_cm-1": 220, "lines": [{"frequency_cm-1": 93, "symmetry": "Bg", "relative_intensity": null, "raman_active": true, "kinetic_energy": "Sr 57%, Se 43%"}, {"frequency_cm-1": 94, "symmetry": "Ag", "relative_intensity": null, "raman_active": true, "kinetic_energy": "Sr 57%, Se 43%"}, {"frequency_cm-1": 94, "symmetry": "Bu (⊥ b)", "relative_intensity": 0, "raman_active": false, "kinetic_energy": "Sr 68%, Se 32%"}, {"frequency_cm-1": 94, "symmetry": "Bg", "relative_intensity": null, "raman_active": true, "kinetic_energy": "Sr 55%, Se 45%"}, {"frequency_cm-1": 98, "symmetry": "Bg", "relative_intensity": null, "raman_active": true, "kinetic_energy": "Sr 63%, Se 37%"}, {"frequency_cm-1": 98, "symmetry": "Bu (⊥ b)", "relative_intensity": 0, "raman_active": false, "kinetic_energy": "Sr 61%, Se 37%"}, {"frequency_cm-1": 99, "symmetry": "Au (∥ b)", "relative_intensity": 0, "raman_active": false, "kinetic_energy": "Sr 61%, Se 38%"}, {"frequency_cm-1": 106, "symmetry": "Bu (⊥ b)", "relative_intensity": 6, "raman_active": false, "kinetic_energy": "Se 62%, Sr 26%"}, {"frequency_cm-1": 111, "symmetry": "Bu (⊥ b)", "relative_intensity": 4, "raman_active": false, "kinetic_energy": "Sr 75%, Se 16%"}, {"frequency_cm-1": 111, "symmetry": "Au (∥ b)", "relative_intensity": 3, "raman_active": false, "kinetic_energy": "Sr 74%, Se 17%"}, {"frequency_cm-1": 113, "symmetry": "Ag", "relative_intensity": null, "raman_active": true, "kinetic_energy": "Se 92%"}, {"frequency_cm-1": 114, "symmetry": "Bg", "relative_intensity": null, "raman_active": true, "kinetic_energy": "Se 80%, Sr 20%"}, {"frequency_cm-1": 127, "symmetry": "Bu (⊥ b)", "relative_intensity": 36, "raman_active": false, "kinetic_energy": "Sr 55%, Se 42%", "motion": "stretches Sr–Se"}, {"frequency_cm-1": 129, "symmetry": "Ag", "relative_intensity": null, "raman_active": true, "kinetic_energy": "Se 73%, Sr 27%"}, {"frequency_cm-1": 129, "symmetry": "Au (∥ b)", "relative_intensity": 28, "raman_active": false, "kinetic_energy": "Se 65%, Sr 35%"}, {"frequency_cm-1": 129, "symmetry": "Ag", "relative_intensity": null, "raman_active": true, "kinetic_energy": "Se 76%, Sr 24%"}, {"frequency_cm-1": 130, "symmetry": "Bg", "relative_intensity": null, "raman_active": true, "kinetic_energy": "Se 59%, Sr 41%", "motion": "stretches Sr–Se"}, {"frequency_cm-1": 132, "symmetry": "Bg", "relative_intensity": null, "raman_active": true, "kinetic_energy": "Sr 57%, Se 43%", "motion": "stretches Sr–Se"}, {"frequency_cm-1": 136, "symmetry": "Au (∥ b)", "relative_intensity": 8, "raman_active": false, "kinetic_energy": "Se 92%"}, {"frequency_cm-1": 138, "symmetry": "Bu (⊥ b)", "relative_intensity": 6, "raman_active": false, "kinetic_energy": "Se 61%, Sr 32%", "motion": "stretches Sr–Se"}, {"frequency_cm-1": 145, "symmetry": "Ag", "relative_intensity": null, "raman_active": true, "kinetic_energy": "Se 61%, Sr 39%", "motion": "stretches Sr–Se"}, {"frequency_cm-1": 145, "symmetry": "Bu (⊥ b)", "relative_intensity": 100, "raman_active": false, "kinetic_energy": "Sr 45%, Se 32%, Ca 24%", "motion": "stretches Sr–Se and Ca–Se"}, {"frequency_cm-1": 149, "symmetry": "Au (∥ b)", "relative_intensity": 81, "raman_active": false, "kinetic_energy": "Se 68%, Sr 28%", "motion": "stretches Sr–Se"}, {"frequency_cm-1": 152, "symmetry": "Bu (⊥ b)", "relative_intensity": 89, "raman_active": false, "kinetic_energy": "Se 55%, Sr 38%", "motion": "stretches Sr–Se"}, {"frequency_cm-1": 155, "symmetry": "Ag", "relative_intensity": null, "raman_active": true, "kinetic_energy": "Se 79%, Sr 21%", "motion": "stretches Sr–Se"}, {"frequency_cm-1": 155, "symmetry": "Bu (⊥ b)", "relative_intensity": 43, "raman_active": false, "kinetic_energy": "Se 55%, Sr 44%", "motion": "stretches Sr–Se"}, {"frequency_cm-1": 155, "symmetry": "Bg", "relative_intensity": null, "raman_active": true, "kinetic_energy": "Sr 62%, Se 38%", "motion": "stretches Sr–Se"}, {"frequency_cm-1": 156, "symmetry": "Au (∥ b)", "relative_intensity": 12, "raman_active": false, "kinetic_energy": "Se 64%, Sr 33%", "motion": "stretches Sr–Se"}, {"frequency_cm-1": 157, "symmetry": "Ag", "relative_intensity": null, "raman_active": true, "kinetic_energy": "Se 75%, Sr 25%", "motion": "stretches Sr–Se"}, {"frequency_cm-1": 160, "symmetry": "Bg", "relative_intensity": null, "raman_active": true, "kinetic_energy": "Se 55%, Sr 45%", "motion": "stretches Sr–Se"}, {"frequency_cm-1": 171, "symmetry": "Au (∥ b)", "relative_intensity": 26, "raman_active": false, "kinetic_energy": "Ca 77%, Sr 16%", "motion": "stretches Ca–Se"}, {"frequency_cm-1": 171, "symmetry": "Bu (⊥ b)", "relative_intensity": 21, "raman_active": false, "kinetic_energy": "Ca 76%, Sr 17%", "motion": "stretches Ca–Se"}, {"frequency_cm-1": 190, "symmetry": "Bu (⊥ b)", "relative_intensity": 10, "raman_active": false, "kinetic_energy": "Ca 51%, Sr 48%", "motion": "stretches Ca–Se"}]}, "structure": {"cell": {"a": 7.581, "b": 13.13, "c": 7.579, "beta": 109.49}, "sites": [["Sr", "2a", 0, 0, 0], ["Sr", "4g", 0, 0.3324, 0], ["Sr", "4h", 0, 0.1665, 0.5], ["Ca", "2d", 0, 0.5, 0.5], ["Se", "4i", 0.256, 0, 0.7455], ["Se", "8j", 0.2449, 0.3369, 0.7457]], "relaxed_in": "r²SCAN+rVV10", "starting_structure": "a calculated one from the Alexandria database"}, "ground_state": {"method": "r²SCAN+rVV10", "program": "dft", "energy_above_hull_meV_per_atom": 8, "magnetic_order": "none"}, "notes_on_the_results": {"notes": ["The second strongest line, at 152 cm⁻¹, is 89% as strong as the strongest, so a small error could make them change places.", "The Born charges, as means over directions and each element's atoms, are 2.35 for Sr, 2.34 for Ca and −2.35 for Se."]}, "run_times": {"this_property": ["r²SCAN+rVV10 finite-difference Γ-point phonons with their ground state (12 atoms, 3×3×3 k-mesh): 65 s on 16 vCPUs (AMD EPYC).", "r²SCAN DFPT permittivity and Born charges with their ground state (12 atoms, 3×3×3 k-mesh, further k-points of its own for the field's response): 40 s on 16 vCPUs (AMD EPYC).", "Together these used 28 vCPU-minutes."]}}